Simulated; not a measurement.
{"formula": "CrNb2Se6", "space_group": "P-1", "property": "band gap", "method": {"name": "HSE06, without phonons or spin–orbit coupling", "program": "dft", "known_error": "In our tests HSE06 left no gap in two magnets that are measured to have one of about 1 eV or more."}, "notes": ["The calculation keeps the crystal's symmetry, so it could miss a gap that needs orbitals or charges to order, or atoms to pair.", "Spin–orbit coupling, which is left out, can open a gap in a partly filled 4d or 5d shell.", "The remaining notes are on the crystal's structure and ground state.", "Without a U, r²SCAN+rVV10 can turn an insulating sulfide or selenide with moments into a metal, as r²SCAN did GaV₄S₈ in our tests, though most such metals had no gap in HSE06 either.", "r²SCAN+rVV10 can give a metal moments that are too large, or that the real one lacks, and can choose the wrong order."], "caution": "The crystal's structure or ground state is in some doubt; see the notes after the results.", "structure": {"cell": {"a": 7.051, "b": 7.553, "c": 8.291, "alpha": 108.38, "beta": 101.98, "gamma": 90.23}, "sites": [["Cr", "2i", 0.2467, 0.4962, 0.4964], ["Nb", "2i", 0.0784, 0.8085, 0.8063], ["Nb", "2i", 0.4116, 0.1461, 0.1579], ["Se", "2i", 0.0009, 0.7464, 0.4907], ["Se", "2i", 0.1615, 0.9147, 0.1637], ["Se", "2i", 0.1688, 0.4173, 0.1686], ["Se", "2i", 0.3299, 0.0897, 0.8285], ["Se", "2i", 0.3346, 0.5788, 0.8237], ["Se", "2i", 0.4982, 0.7308, 0.4987]], "relaxed_in": "r²SCAN+rVV10", "starting_structure": "a guess, made by putting other elements into a known structure and scaling its cell"}, "values": {"band_gap_eV": 0.0}, "ground_state": {"method": "r²SCAN+rVV10", "program": "dft", "energy_above_hull_meV_per_atom": 39, "band_gap_eV": 0.0, "magnetic_order": "antiferromagnetic"}, "notes_on_the_results": {"notes": ["The remaining notes are on the crystal's structure and ground state.", "The crystal's relaxation began in space group C2/m with 9 atoms in the primitive cell, and didn't keep that symmetry.", "Against the structure on which the magnetic orders were first compared, the lowest one's relaxation strains the crystal by up to 1.0% and shifts atoms by up to 0.23 Å."]}, "run_times": {"this_property": ["HSE06 single point with band energies, 2 runs (36 atoms, 8 k-points, bands at 10 k-points, spin-polarised): 2.5 to 4.8 min each on 32 vCPUs (AMD EPYC).", "PBEsol+U single point, 5 runs (36 atoms, 4 k-points, spin-polarised): 28 s to 1.8 min each on 4 vCPUs (AMD EPYC), summing to 3.7 min.", "PBEsol+U search for the lowest filling of the orbitals (36 atoms, 4 k-points, spin-polarised, light settings): 11 min on 16 vCPUs (AMD EPYC).", "PBEsol+U single point (36 atoms, 4 k-points, spin-polarised): 4.0 min on 4 vCPUs (AMD EPYC).", "Together these used 7.4 vCPU-hours."]}}